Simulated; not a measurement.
{"formula": "TlAsS2", "space_group": "P2_1/c", "property": "an insulator's band gap by Slater's half-occupation idea, a semilocal stand-in for GW", "method": {"name": "the DFT-1/2 method, starting from the crystal as relaxed in r²SCAN+rVV10", "program": "VASP 6.6.1; Quantum ESPRESSO 7.5 for the free atoms' tabulated potentials", "run_in": "PBEsol-1/2", "in_general": "Ferreira, Marques and Teles's method (2008) adds to PBEsol the change in an atom's potential on losing half an electron, cut off to give the widest gap. It is self-consistent, without spin–orbit coupling. Against Tran and Blaha's measured gaps (2017), ours average 0.3 eV too wide for 32 semiconductors (at worst 1.0), and too narrow for five wide-gap oxides (0.5), seven wide-gap halides (1.0), and copper(I) oxide and halides (0.9). Quantum ESPRESSO's atomic code gives that change in the potential, and VASP the levels. Our own scripts trim the change, add it to the PAW data, choose the shells and radii, and find the band edges.", "caveats": ["Its base functional and its rule for d shells were kept here partly because the alternatives overshot measured gaps further, and this crystal may have been among those compared."]}, "values": {"band_gap_in_PBEsol-1/2_in_eV": 2.42, "excess_of_the_least_direct_gap_over_the_band_gap_in_PBEsol-1/2_in_eV": 0.07}, "structure": {"cell": {"a": 6.097, "b": 11.36, "c": 12.3, "beta": 104.65}, "sites": [["Tl", "4e", 0.165, 0.1864, 0.0539], ["Tl", "4e", 0.2677, 0.5572, 0.8992], ["As", "4e", 0.2244, 0.6648, 0.1941], ["As", "4e", 0.4635, 0.0886, 0.8632], ["S", "4e", 0.1874, 0.5577, 0.6497], ["S", "4e", 0.2679, 0.0388, 0.681], ["S", "4e", 0.2788, 0.6851, 0.3754], ["S", "4e", 0.421, 0.2109, 0.3319]], "relaxed_in": "r²SCAN+rVV10", "starting_structure": "a measured one from the Crystallography Open Database"}, "notes_on_the_results": {"notes": ["Band gap in PBEsol-1/2, by VASP, on the structure that r²SCAN+rVV10 gave: 2.42 eV, indirect, from a point near k = (0.44, 0, −0.41) to Γ. The least direct gap is 2.49 eV, at a point near k = (0.43, 0.09, −0.71). Here k is in the reciprocal axes of the conventional cell.", "In plain PBEsol, the valence top's projection on the atoms' orbitals is 63% S p and 21% Tl s. Tl 6s held at least a quarter of the top at a later stage, once another shell had been corrected. Half an electron was taken from each of S 3p and Tl 6s.", "The radii were scanned on a coarser k-mesh, where plain PBEsol gives a gap of 1.47 eV. Each shell was scanned with the other kept shells corrected. With S 3p's potential cut off at 1.47, 1.71 and 2.01 Å, the gap is 2.31, 2.42 and 2.34 eV, against 1.59 without it, so 1.73 Å was taken, at the peak of a curve through those. With Tl 6s's potential cut off at 1.37, 1.60 and 1.87 Å, the gap is 2.38, 2.42 and 2.39 eV, against 2.16 without it, so 1.61 Å was taken, at the peak of a curve through those.", "With the correction, the projection is 63% S p and 16% Tl s at the valence top, and 41% As p, 20% S p and 14% Tl p at the conduction bottom.", "Band gap in r²SCAN+rVV10 itself, by our DFT code in the ground state: 1.74 eV, indirect, from a point near k = (0.42, 0.04, −0.42) to Γ."]}, "run_times": {"this_calculation": ["VASP, PBEsol-1/2 ground state and band-edge search, with the coarser runs that choose the correction (32 atoms, 12 k-points): 96 min on 16 vCPUs (Intel Xeon)."]}}